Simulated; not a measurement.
{"step": "MoNI2* → MoNI* + I*", "face": "β-Mo₂N(001)", "about": "Part of a network of reactions for the thermal atomic layer deposition of Mo2N on itself. The slab was cut from the crystal at rev-vdW-DF2's lattice (a = 4.244, c = 7.987 Å), and is 10.3 Å thick, with its lowest 67% of atoms held and Mo and N outermost. In rev-vdW-DF2 it had the lowest surface energy of 12 endings with the film's own formula, of 8 low-index faces that aren't polar, each in its smallest cell. In rev-vdW-DF2's tests of this slab with Cl, CO and an adatom, a finer k-mesh than the energies' moved an energy of adsorption by up to 0.03 eV (1.3%), a wider cell (where the site was the same) by 0.01 eV (0.4%), and more held layers by 0.01 eV (0.6%), where the percentages are of those energies' mean size. In rev-vdW-DF2 3.5% of the bulk crystal's phonon modes are imaginary, down to 125i cm⁻¹, so it may distort, though this slab didn't. By that functional's static energies this ending would take up more N wherever the film is stable, so a lone fragment here binds to a face that would probably be partly covered. Vibrations are taken on a rigid slab, so by the reduced mass the stretch of a bond to one of its N, other than H's, can be a quarter or more too low. The film is taken to be this form of the crystal, though it may grow in another, or be amorphous.", "method": "Plane-wave PAW DFT in our DFT code. rev-vdW-DF2 made the structures and vibrations, from starts that learned potentials proposed, and r²SCAN+rVV10, optB88-vdW and RPBE are single points on those structures. optB88-vdW is close kin to rev-vdW-DF2, so their agreement shows little, and RPBE has no dispersion, so it binds large fragments too weakly. A star marks what is adsorbed. Each fragment is alone in its cell on a clean face, where a film that grows is crowded and rough. Energies are electronic, with no zero-point energy unless they say so. The slab is Mo72N36, with its lowest 72 atoms held, in a cell of 1.08 nm² by 25 Å, with a dipole correction. Its k-mesh is 2×2 shifted for structures and 3×3 shifted for energies, which are extrapolated from a Gaussian smearing of 0.2 eV. Each energy had a search for lower electronic states. rev-vdW-DF2's also tested for a magnet, and the other methods have spin only where it found one. Wavenumbers are with the slab held still, so by the reduced mass the stretch of a bond to one of its atoms is too low, by up to about half where that atom is much the lighter. Reactants and products are each at their lowest found, and apart, from runs that aren't among those timed here. Atoms count as bonded within 1.22 times the sum of their covalent radii plus 0.1 Å, and hollows of different stacking aren't told apart.", "search": "The learned potential PET-MAD began 18 scans and 40 guesses with the bonds half made, and refined the lowest, which it also tried at 24 other places. Another learned potential climbed from 32 copies of the lowest tops. DFT tried 5 of the lowest paths, and a lower one may exist. Moves between sites and conformers are taken to be faster than the step. One calculator jumped between all these structures, which is the likely cause of any warning on its trajectory's energy.", "known_errors": ["Against 15 barriers of small molecules on Ru, Rh, Ir and NiAl, derived from measurements (three are those of functionals that match molecular beams, one of them RPBE), the mean absolute error was 0.41 eV (46% of the mean size) in rev-vdW-DF2, 0.50 (55%) in r²SCAN+rVV10, 0.35 (39%) in optB88-vdW and 0.16 (18%) in RPBE. On average rev-vdW-DF2 put the 7 from the gas 0.56 eV (77%) too low, the 5 splittings on the surface 0.29 eV (31%) too low and the 3 recombinations 0.28 eV (22%) too high. In rev-vdW-DF2, 29 differences between them of over 0.2 eV (0.87 on average) were 58% off, and 86% had the right sign. So rev-vdW-DF2 missed our pass mark (0.2 eV and 25%, with differences under 50% off and 85% right in sign). RPBE met it. Trends between faces are barely tested. No measured case had a halogen, a precursor or a large ligand, or was on Mo or a silicide.", "In all 26 whole reactions that were checked against tabulated enthalpies (of metal halides, carbonyls and RuO₄), all four methods put the way from the gaseous precursor to the film too far uphill, by a mean 1.6 to 1.9 eV a molecule (47% to 57% of the mean size). Their spread doesn't show this error, and how it's shared among the steps is unknown.", "A random 162 steps were searched again on PET-MAD alone, about three times as hard and from another seed. In rev-vdW-DF2 its top was over 0.1 eV lower (about 14% of a typical barrier) in 24, and that much higher in 11. Only 10 of the lower ones were converged saddles that lead to the products, and those were at most 0.5 eV lower.", "As a test of the program alone, VASP made r²SCAN+rVV10 single points on the same structures for 1099 steps of smaller fragments without spin. Its barriers differed from our DFT code's by a mean 0.004 eV (0.6% of their mean size), and by at most 0.03."], "outcome": "The top is a saddle that was converged on DFT's forces, with a negative curvature along its mode. DFT relaxations from its two sides gave the structures before and after it. Those could stop at 0.05 eV/Å, so either may be a shelf and no true minimum.", "top_above_the_reactants_eV": {"rev-vdW-DF2": 0.01, "r²SCAN+rVV10": 0.02, "optB88-vdW": 0.01, "RPBE": 0.03, "range": "0.02 eV, of values near zero (0.01 eV without RPBE)"}, "reaction_energy_eV": {"rev-vdW-DF2": -0.56, "r²SCAN+rVV10": -0.55, "optB88-vdW": -0.53, "RPBE": -0.76, "range": "0.23 eV, 38% of their mean size (0.03 eV without RPBE)", "signs": "agree"}, "rates": {"about": "By transition-state theory, at kT/h over the highest in free energy of the top and the two sides, with no tunnelling, diffusion or count of equivalent paths. Where two fragments meet, a constant is per site, and is to be multiplied by both coverages. The adsorbate's atoms vibrate harmonically on a rigid slab, with imaginary modes and those under 50 cm⁻¹ raised to that, which understates the entropy of what is loosely bound.", "°C": [200, 300, 400], "forward": {"rev-vdW-DF2_zero_point_change_to_the_top_eV": 0.0, "rev-vdW-DF2_prefactor_over_the_top_at_300_°C_per_s": "1.7e+12", "log10_rate_constant_per_s": {"rev-vdW-DF2": [12.2, 12.2, 12.2], "r²SCAN+rVV10": [12.1, 12.1, 12.1], "optB88-vdW": [12.1, 12.1, 12.2], "RPBE": [11.9, 12.0, 12.0], "range": [0.3, 0.2, 0.2], "range_without_RPBE": [0.1, 0.1, 0.1]}}, "backward": {"rev-vdW-DF2_zero_point_change_to_the_top_eV": -0.01, "rev-vdW-DF2_prefactor_over_the_top_at_300_°C_per_s": "2.1e+12", "log10_rate_constant_per_s": {"rev-vdW-DF2": [6.4, 7.5, 8.2], "r²SCAN+rVV10": [6.4, 7.5, 8.2], "optB88-vdW": [6.6, 7.6, 8.3], "RPBE": [4.0, 5.5, 6.5], "range": [2.6, 2.1, 1.8], "range_without_RPBE": [0.2, 0.1, 0.1]}}}, "in_rev-vdW-DF2": {"apart": {"MoNI2*": "Mo to 4 Mo; I to 2 Mo (×2); N to 2 Mo", "MoNI*": "Mo to 4 Mo; I to 1 Mo; N to 1 Mo", "I*": "I to 4 Mo"}, "along_the_path": {"before": {"eV_against_the_top_on_the_structures_mesh": -0.01, "parting_Mo1–I3_Å": 3.1, "bonded": "Mo to 4 Mo; I to 2 Mo (×2); N to 2 Mo"}, "top": {"eV_against_the_top_on_the_structures_mesh": 0.0, "parting_Mo1–I3_Å": 3.3, "bonded": "Mo to 4 Mo; I to 2 Mo; I to 3 Mo; N to 2 Mo"}, "after": {"eV_against_the_top_on_the_structures_mesh": -0.03, "parting_Mo1–I3_Å": 3.89, "bonded": "Mo to 4 Mo; I to 2 Mo; I to 4 Mo; N to 2 Mo"}}, "at_the_top": {"bonds_to_the_slab_Å": {"Mo1–Mo(s)": [2.43, 2.62, 3.02, 3.23], "I2–Mo(s)": [2.85, 3.14], "I3–Mo(s)": [2.9, 2.97, 3.25], "N4–Mo(s)": [2.08, 2.1]}, "own_bonds_Å": {"Mo1–I2": 2.95, "Mo1–I3": 3.3, "Mo1–N4": 1.81}, "bader_charge_e": -1.23, "bader_charges_e": {"Mo1": 0.79, "I2": -0.44, "I3": -0.43, "N4": -1.15}, "work_function_eV": {"clean": 4.15, "with_it": 4.12}, "d_band_centre_of_the_bonded_atoms_when_clean_eV": -0.31, "largest_move_of_a_slab_atom_Å": 0.3, "wavenumbers_cm-1": "8 37 49 53 93 104 115 161 175 295 418 739", "structure_Å": "Mo1 0.00 0.00 1.59; I2 2.02 -2.03 2.29; I3 2.18 2.44 2.01; N4 -1.79 -0.14 1.33; Mo(s) -2.21 -1.50 -0.22; Mo(s) 0.77 1.35 -0.28; Mo(s) -2.09 1.27 -0.18; Mo(s) 0.73 -1.74 -0.23; Mo(s) 3.71 -1.65 -0.32; Mo(s) 0.81 4.32 -0.26; Mo(s) 3.83 1.45 -0.26"}}, "doubts": ["Some of these results are doubtful; see the notes after them."], "notes_on_the_results": {"doubts": ["On a rigid slab the saddle has no imaginary mode, so its lowest one is left out of the rates."]}, "run_times": ["a search for a fragment's poses with the learned potential PET-MAD (112 atoms): 752 s on 16 vCPUs (Intel Xeon).", "a search for a step's saddles with the learned potential PET-MAD (112 atoms): 1,415 s on 16 vCPUs (Intel Xeon).", "rev-vdW-DF2 search for a saddle and its ends in our DFT code, with the learned potential PET-MAD choosing the steps, 2 runs (112 atoms): 344 to 3,795 s each on 16 vCPUs (AMD EPYC).", "rev-vdW-DF2 relaxation of a slab in our DFT code (108 atoms): 56 s on 16 vCPUs (AMD EPYC).", "rev-vdW-DF2 single point on a slab in our DFT code, with a search for lower electronic states, 3 runs (108 to 112 atoms): 35 to 763 s each on 16 vCPUs (AMD EPYC, Intel Xeon).", "r²SCAN+rVV10 single point on a slab in our DFT code, with a search for lower electronic states, 2 runs (108 to 112 atoms): 224 to 332 s each on 16 vCPUs (AMD EPYC, Intel Xeon).", "optB88-vdW single point on a slab in our DFT code, with a search for lower electronic states, 2 runs (108 to 112 atoms): 70 to 247 s each on 16 vCPUs (AMD EPYC, Intel Xeon).", "RPBE single point on a slab in our DFT code, with a search for lower electronic states, 2 runs (108 to 112 atoms): 53 to 180 s each on 16 vCPUs (AMD EPYC, Intel Xeon).", "searches for saddles and their ends with a learned potential, and not DFT (112 atoms): 29 s on one shared H100.", "rev-vdW-DF2 force constants of an adsorbate by finite differences in our DFT code (112 atoms): 855 s on 16 vCPUs (Intel Xeon)."]}